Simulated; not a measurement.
{"formula": "Sc2RhAl", "space_group": "F-43m", "property": "spin–orbit splittings at the band edges", "method": {"name": "r²SCAN with spin–orbit coupling", "program": "dft", "known_error": "In our tests on 11 semiconductors with no atom heavier than tellurium, r²SCAN's split-off energies were typically 5% under the measured ones (in Carrier and Wei, arXiv:cond-mat/0403409), while its gaps are usually too narrow, and its spin splittings have had only one test against measurement (Sakano et al., arXiv:1205.3005)."}, "notes": ["The bands, and so the gap, were made self-consistent with spin–orbit coupling, with no atom moved.", "Coordinates of k are in the reciprocal axes of the conventional cell.", "The remaining notes are on the crystal's structure and ground state.", "In an intermetallic compound, boride, carbide or silicide of a transition metal, the gap in r²SCAN can be too wide as well as too narrow."], "caution": "The crystal's structure or ground state is in some doubt; see the notes after the results.", "structure": {"cell": {"a": 6.485}, "sites": [["Sc", "4a", 0, 0, 0], ["Sc", "4c", 0.25, 0.25, 0.25], ["Rh", "4b", 0.5, 0.5, 0.5], ["Al", "4d", 0.75, 0.75, 0.75]], "relaxed_in": "r²SCAN", "starting_structure": "a calculated one from the Open Quantum Materials Database"}, "values": {"r²SCAN_gap_without_the_coupling_eV": 0.41, "r²SCAN_gap_with_the_coupling_eV": 0.39, "valence_top_at": "Γ", "conduction_bottom_at": "near k = (0.5, 0.5, 0)", "valence_split_off_energy_eV": 0.06, "valence_spin_splitting_meV": 0, "conduction_spin_splitting_meV": 9}, "ground_state": {"method": "r²SCAN", "program": "dft", "energy_above_hull_meV_per_atom": 89, "magnetic_order": "none"}, "notes_on_the_results": {"notes": ["Without the coupling, the valence edge at Γ is a threefold level. With it, the edge there is fourfold, counting spins, and a twofold level lies 60 meV lower, which is the split-off energy.", "Without the coupling, the conduction edge isn't a threefold level that lies clear of the other bands, so it gets no split-off energy.", "Spins at the valence edge: the band's two branches lie within 1 meV of each other. At Γ the level is fourfold, or nearly, so no one linear coefficient describes it.", "Spins at the conduction edge: the band's two branches lie 8.8 meV apart. The edge is a valley away from the k-points at which time reversal makes them meet, so it has no linear coefficient.", "The remaining notes are on the crystal's structure and ground state.", "Another structure of this formula, one from Alexandria in space group P4/mmm, lies 60 meV per atom below the crystal."]}, "run_times": {"this_property": ["r²SCAN+SOC single point with band energies (4 atoms, 6×6×6 k-mesh, with a search for the band edges over many further k-points): 15 s on 4 vCPUs (Intel Xeon)."]}}